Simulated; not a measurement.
{"formula": "Hf2ZrRu5B2", "space_group": "P4/mbm", "property": "relaxed structure and formation energy", "method": {"name": "r²SCAN", "program": "dft", "known_error": "On alloys and other crystals with few anions or none in our tests, it missed measured formation enthalpies by 0.05 eV per atom and volumes by 1.5% on average. Its competing phases and elements may have used any of our builds. Put on one zero, their energies agreed within 0.13 meV per atom in nine of ten, but about one magnetic run in fifty ended in another state."}, "notes": ["A learned potential took the relaxation's first steps, and DFT finished it. No distortion of lower symmetry was looked for, except any that an order of spins or orbitals brings, so the crystal may be unstable against one.", "The values with spin–orbit coupling rest on a further run, with no atom moved. All the others leave it out.", "The hull is built from a list of measured and predicted phases of these elements, in the same method. Most of those were relaxed by a learned potential and then loosely by DFT, which in a few left the potential's cell as it was.", "In our tests the cohesive energies of 22 transition metals missed by 0.4 eV per atom on average, and a compound carries its elements' errors in proportion.", "The states at the Fermi level are averaged over about 0.1 eV.", "A label such as Ru1 counts that element's sites, in the structure's order.", "Our list of phases has no other structure of this formula, so none was compared."], "values": {"formation_energy_eV_per_atom": -0.697, "energy_above_hull_meV_per_atom": 24, "cohesive_energy_eV_per_atom": 6.92, "band_gap_eV": 0.0, "states_at_fermi_level_per_eV_per_atom": 0.58, "unenhanced_sommerfeld_coefficient_mJ_per_K2_per_mol_of_atoms": 1.36, "density_g_per_cm3": 11.6, "volume_Å3_per_atom": 13.96, "magnetic_order": "none", "formation_energy_with_spin_orbit_eV_per_atom": -0.698, "band_gap_with_spin_orbit_eV": 0.0, "states_at_fermi_level_with_spin_orbit_per_eV_per_atom": 0.57, "dimensions_of_bonding": 3, "is_polar": false, "nearest_neighbours_Å": {"Ru–B": 2.21, "Zr–Ru": 2.7, "Hf–B": 2.72}, "neighbours": {"Hf": "3 B (1 at 2.72 and 2 at 2.85 Å), 10 Ru (2 at 2.82, 4 at 2.88 and 4 at 2.98 Å), 2 Hf at 3.12 Å and 2 Zr at 3.49 Å", "Zr": "8 Ru at 2.70 Å, 2 Zr at 3.12 Å and 4 Hf at 3.49 Å", "Ru1": "4 B at 2.25 Å, 6 Ru (4 at 2.73 and 2 at 3.12 Å) and 4 Hf at 2.82 Å", "Ru2": "2 B at 2.21 Å (90° apart), 2 Zr at 2.70 Å, 6 Ru (2 at 2.73 to 2.77 and 4 at 3.11 to 3.12 Å) and 4 Hf (2 at 2.88 and 2 at 2.98 Å)", "B": "6 Ru (4 at 2.21 and 2 at 2.25 Å) and 3 Hf (1 at 2.72 and 2 at 2.85 Å)"}, "lowest_mixture_of_other_formulas": [{"formula": "Hf3Ru5B2", "space_group": "P4/mbm", "share_of_atoms": 0.5, "formation_energy_eV_per_atom": -0.73, "structure_is_by_analogy": true}, {"formula": "HfZr2Ru5B2", "space_group": "P4/mbm", "share_of_atoms": 0.5, "formation_energy_eV_per_atom": -0.711, "structure_is_from": "Alexandria"}], "energy_above_that_mixture_meV_per_atom": 24}, "structure": {"cell": {"a": 9.465, "c": 3.116}, "sites": [["Hf", "4g", 0.1752, 0.6752, 0], ["Zr", "2a", 0, 0, 0], ["Ru", "2c", 0, 0.5, 0.5], ["Ru", "8j", 0.0726, 0.2209, 0.5], ["B", "4g", 0.3784, 0.8784, 0]], "relaxed_in": "r²SCAN", "before_relaxation": {"source": "a calculated one from the Alexandria database", "space_group": "P4/mbm", "cell": {"a": 9.545, "c": 3.125}, "sites": [["Hf", "4g", 0.1754, 0.6754, 0], ["Zr", "2a", 0, 0, 0], ["Ru", "2c", 0, 0.5, 0.5], ["Ru", "8j", 0.0722, 0.2212, 0.5], ["B", "4g", 0.3788, 0.8788, 0]]}}, "notes_on_the_results": {"notes": ["The formation energy is relative to hcp Hf, ω-Zr (lower in r²SCAN than its usual form), hcp Ru and α-rhombohedral B.", "No lower state came from starting with parallel or opposed spins."]}, "run_times": {"relaxation_and_ground_state": ["The learned potential PET-MAD, first guess at the structure, which DFT may not use (20 atoms): 9 s on 4 vCPUs (AMD EPYC).", "r²SCAN single point, 6 runs (20 atoms): from 21 s (112 k-points, light settings) to 43 s (112 k-points, spin-polarised, light settings) on 4 vCPUs (Intel Xeon), summing to 3.5 min.", "r²SCAN single point, 7 runs: from 17 s to 38 s (both of those: 20 atoms, 112 k-points, spin-polarised, light settings) on 16 vCPUs (Intel Xeon), summing to 3.0 min.", "r²SCAN relaxation (20 atoms, 144 k-points, 5 steps): 18 s on 16 vCPUs (Intel Xeon).", "r²SCAN single point with band energies (20 atoms, 162 k-points, bands at 108 k-points): 29 s on 16 vCPUs (Intel Xeon).", "r²SCAN single point with density of states (20 atoms, 81 k-points, 648-point k-mesh for the density of states): 28 s on 16 vCPUs (Intel Xeon).", "r²SCAN+SOC single point with density of states (20 atoms, 81 k-points, 648-point k-mesh for the density of states): 73 s on 16 vCPUs (Intel Xeon).", "Together these used 1.7 vCPU-hours."]}}